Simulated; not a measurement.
{"formula": "LaYPdSe3", "space_group": "P2_1/m", "property": "effective masses", "method": {"name": "r²SCAN without spin–orbit coupling or phonons, as the bare bands' conductivity masses, averaged over each edge's carriers at 300 K", "program": "The DFT code and BoltzTraP2 26.3.1"}, "notes": ["A carrier's mass is the harmonic mean over directions.", "The distance to the next band is the least at one k-point, among the states within 0.1 eV of the edge.", "Coordinates of k are in the reciprocal axes of the conventional cell."], "caution": "Some of these results are doubtful; see the notes after them.", "structure": {"cell": {"a": 8.107, "b": 4.063, "c": 9.229, "beta": 103.53}, "sites": [["La", "2e", 0.1932, 0.25, 0.2681], ["Y", "2e", 0.6827, 0.25, 0.1774], ["Pd", "2e", 0.0927, 0.25, 0.5966], ["Se", "2e", 0.0848, 0.25, 0.8708], ["Se", "2e", 0.5783, 0.25, 0.8491], ["Se", "2e", 0.7339, 0.25, 0.4862]], "relaxed_in": "r²SCAN", "starting_structure": "a calculated one from the Alexandria database"}, "values": {"electron_mass_mₑ": 0.41, "electron_masses_by_direction_mₑ": {"at 6° from the normal to the bc plane": 0.26, "along b": 0.35, "at 6° from c": 1.9}, "electron_density_of_states_mass_mₑ": 0.55, "effective_density_of_conduction_states_at_300_K_per_cm3": 1e+19, "conduction_bottom_at": "zone-boundary point k = (0, 0, 0.5)", "distance_to_the_next_conduction_band_eV": 0.33, "hole_mass_mₑ": 1.4, "hole_masses_by_direction_mₑ": {"along b": 0.68, "at 5° from a": 1.8, "at 5° from the normal to the ab plane": 12}, "hole_density_of_states_mass_mₑ": 1.8, "effective_density_of_valence_states_at_300_K_per_cm3": 5.8e+19, "valence_top_at": "Γ", "distance_to_the_next_valence_band_eV": 0.21}, "ground_state": {"method": "r²SCAN", "program": "dft", "energy_above_hull_meV_per_atom": 29, "magnetic_order": "none"}, "notes_on_the_results": {"notes": ["The gap of these bands, 0.17 eV, is well under HSE06's with spin–orbit coupling, 0.47, so a light band's mass is probably too light.", "The remaining notes are on the crystal's structure and ground state.", "In r²SCAN, a gap as narrow as this crystal's is often half the real one, or less."], "on_the_method": {"known_error": "These bands' gap is far from HSE06's, which our tests don't cover, and a light band's mass can then be off by a factor of two or more."}}, "run_times": {"this_property": ["r²SCAN single point with band energies, 6 runs (12 atoms, 80 k-points): from 11 s (bands at 56 k-points) to 23 s (bands at 320 k-points) on 16 vCPUs (AMD EPYC), summing to 1.7 min.", "BoltzTraP2, band interpolation and Boltzmann transport (12 atoms, 5 bands, 633 irreducible k-points): 24 s on 4 vCPUs (AMD EPYC).", "Together these used 29 vCPU-minutes."]}}